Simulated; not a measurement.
{"formula": "Ag2CuPuO6", "space_group": "C2/m", "property": "magnetic ground state among collinear orders", "method": {"name": "r²SCAN+U (U = 3 eV on Cu)", "program": "dft", "known_error": "It can choose the wrong order, or give one to a crystal that really has none, and on three antiferromagnets of divalent Cu in our tests, r²SCAN with a U made the strongest coupling 1.3 to 1.9 times the measured one."}, "notes": ["The moments are spins alone, and a site's is that within a sphere whose radius is about 0.4 of its atom's shortest bond.", "A label such as O1 counts that element's sites, in the structure's order.", "The values with spin–orbit coupling rest on a further run, with no atom moved and the spins started along c. All the others leave it out. A small change in an actinide's spin doesn't show that the coupling matters little.", "The polarisation is averaged over about 0.1 eV.", "A partly filled 5f shell has several states in r²SCAN, and a calculation can end in one that is up to 0.1 eV per atom above the lowest, with another gap and another ranking of the magnetic orders.", "The moments on plutonium are the spins alone, without the orbital moment, which opposes the spin and is usually as large or larger. The real moments on plutonium, and their order, may be quite different, or they may vanish."], "caution": "Some of these results are doubtful; see the notes after them.", "structure": {"cell": {"a": 10.663, "b": 5.527, "c": 4.942, "beta": 115.34}, "sites": [["Ag", "4i", 0.2336, 0, 0.6802], ["Cu", "2a", 0, 0, 0], ["Pu", "2d", 0, 0.5, 0.5], ["O", "4i", 0.3282, 0, 0.1792], ["O", "8j", 0.0763, 0.2321, 0.2999]], "relaxed_in": "r²SCAN+U (U = 3 eV on Cu)", "starting_structure": "a calculated one from the Alexandria database"}, "values": {"magnetic_order": "ferromagnetic", "kind_of_order_is_decided_in_this_method": true, "net_moment_μB_per_formula_unit": 1.0, "magnetisation_T": 0.089, "site_moments_μB": {"Ag": -0.12, "Cu": 0.32, "Pu": 1.32, "O1": -0.09, "O2": -0.15}, "spin_polarisation_at_fermi_level_percent": 89, "with_spin_orbit": {"sizes_of_spin_moments_μB": {"Cu": 0.32, "Pu": 1.19}, "net_spin_moment_μB_per_formula_unit": 0.98}, "without_it_on_the_same_k_points": {"sizes_of_spin_moments_μB": {"Cu": 0.32, "Pu": 1.33}, "net_spin_moment_μB_per_formula_unit": 1.01}, "list_of_orders": [{"order": "parallel spins", "energy_meV_per_magnetic_atom": 0}, {"order": "spins opposed in none of the Pu–Pu pairs at 4.94 Å and all at 6.01 Å", "energy_meV_per_magnetic_atom": 14.0}, {"order": "spins opposed in all of the Pu–Pu pairs at 4.94 Å and half at 6.01 Å", "energy_meV_per_magnetic_atom": 35}, {"order": "spins opposed in all of the Pu–Pu pairs at 4.94 Å and none at 6.01 Å", "energy_meV_per_magnetic_atom": 48}]}, "ground_state": {"method": "r²SCAN+U", "program": "dft", "energy_above_hull_meV_per_atom": 70}, "notes_on_the_results": {"notes": ["By their coarse meshes of k-points, the list's energies can be several meV off.", "This is the lowest state found from 13 collinear starts. The list's distances and energies, per Pu, are from rougher runs with fewer k-points, on the structure relaxed from parallel spins. With the two compared states relaxed and with the full k-points, the best other state lies 13.4 meV per Pu higher. The list leaves out further states, from +51 up.", "The electrons with a U may settle in several states, and this is the lowest that a search found in this cell.", "The minority spin has a gap of 0.46 eV, with the Fermi level within 0.05 eV of its lower edge. r²SCAN puts the filled 5f levels of plutonium too high and the empty ones too low, which can close a gap, and then makes its magnetic order and spin polarisation unreliable.", "The crystal comes out as a metal with its U, which suits insulators: a U favours moments, and an order of charges or orbitals that would open a gap can be missed."]}}